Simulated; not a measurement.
{"material": "Fm-3m VN(100) on Pbcn W₂C(101)", "family": "joints between two conductors", "design": {"substrate": "W2C", "film": "VN", "fit": 1}, "method": "One abrupt interface between two stoichiometric slabs in vacuum, at 0 K, with the film strained to the substrate. Indices are on the axes of each space group's standard setting. Each crystal was relaxed beforehand in r²SCAN+rVV10 in VASP. The learned potential PET-MAD ranked its faces and endings, and with D3 chose the arrangement, and but for magnetic metals and some other magnets set the film's thinning and inner displacements and each slab's far face, which DFT holds as they are. r²SCAN+rVV10 in our DFT code (PAW, 480 eV, dipole correction) relaxed up to 6 Å on each side of the interface, and the same atoms of each slab alone, for up to three pairs of endings. The values are those of the pair with the highest work of separation less the cost of its two cuts, which is the potential's less what the bare slabs gain in DFT.", "check_against_measurements": {"summary": "The works were compared with published values for 30 pairs. The 6 pairs of solid elements, whose values rest on estimated surface energies, were 0.27 J/m² off (root mean square), but the 24 of a metal on a carbide, nitride or boride, mostly measured as liquid drops and then raised by 28% (the median by which the solid metals' calculated surface energies exceed their liquids' measured surface tensions), were 1.3 J/m² too high on average, and their differences hardly beat predicting none (1.15 against 1.26 J/m²). The work functions of 41 faces, nearly all of elements, were 0.31 eV off, and 0.11 eV too low on average. Works between other compounds, and the distance, are unchecked. About a fifth of the library was added after this comparison: most of its magnets, ordered alloys and semimetals, every crystal of over 24 atoms, and those with Pr, Nd or a noble gas.", "properties": {"work of separation": {"bar": "missed, with an error in a change of 1.18 J/m², against a bar of 0.45 and 1.44 for predicting no change", "least_change_taken_as_resolved": "1.45 J/m²"}, "contact potential": {"bar": "missed, with an error in a change of 0.41 eV, against a bar of 0.30 and 0.82 for predicting no change", "least_change_taken_as_resolved": "0.45 eV"}}}, "warnings": ["VN is taken to have no magnetic order, and so has no spin here, whether or not r²SCAN would give it a moment.", "Nothing tests how far the two crystals would react in time, or whether this interface could be grown. Other faces, endings or oxygen contents can give very different values."], "substrate": {"formula": "W2C", "space_group": "Pbcn", "lattice_lengths_A": [4.705, 6.063, 5.194], "face": "(101)", "cells_in_the_ending": 1, "outer_planes_before_relaxing": "W₂, WC₂ at 0.4 Å, W at 0.6 Å, W₂ at 1.8 Å", "on_the_relaxed_bare_face": "each element's outermost atom lies at a depth of 0.0 Å for C and 0.3 Å for W", "bare_work_function_eV": 4.55}, "film": {"formula": "VN", "space_group": "Fm-3m", "lattice_lengths_A": [4.099, 4.099, 4.099], "face": "(100)", "cells_in_the_ending": 1, "outer_planes_before_relaxing": "VN, VN at 2.0 Å", "on_the_relaxed_bare_face": "each element's outermost atom lies at a depth of 0.0 Å for N and 0.3 Å for V", "note": "The lattice lengths are the unstrained crystal's, and the bare levels the strained film's.", "bare_work_function_eV": 3.65}, "fit": "10 cells of VN(100) on 2 of W₂C(101), with [011] along [010], in 85.0 Å² and 204 atoms; the film is strained by +4.6% and −3.3% in the plane and −0.2% along its normal", "values": {"work_of_separation_J_per_m2": 3.12, "shortest_distance_across_A": 1.96, "contact_potential_eV": -0.9}, "standard_errors": {}, "definitions": {"work_of_separation_J_per_m2": "The energy to part the interface into two relaxed slabs, with the film still strained.", "shortest_distance_across_A": "The shortest distance between an atom of the substrate and one of the film.", "contact_potential_eV": "The film's work function less the substrate's, on the bare faces that join."}, "search": ["the learned potential PET-MAD, with D3's dispersion, relaxed 30 placings of 3 pairs of endings, and has a work of separation of 3.52 J/m² for this one", "W₂C ends, before relaxing and in one cell of its face, in W₂, WC₂ at 0.4 Å, W at 0.6 Å, W₂ at 1.8 Å", "VN ends, before relaxing and in one cell of its face, in VN, VN at 2.0 Å"], "other_endings": ["in the same DFT with W₂C ending in WC₂, W₂ at 0.5 Å, W₂ at 1.7 Å, WC₂ at 2.1 Å (the cut goes through a plane of W₂C₂, and leaves it partly filled, with WC₂), which ranks 0.47 J/m² behind: contact potential −0.92 eV and work of separation 2.73 J/m², with a bare work function of 4.57 eV for W₂C and N–W nearest across (its joined cell's furthest atom, of V, moved 0.59 Å)", "in the same DFT with W₂C ending in W, W₂ at 1.2 Å, WC₂ at 1.5 Å, W at 1.7 Å (the cut goes through a plane of W₂, and leaves it partly filled, with W), which ranks 0.50 J/m² behind: contact potential −0.64 eV and work of separation 2.70 J/m², with a bare work function of 4.29 eV for W₂C and N–W nearest across (its joined cell's furthest atom, of W, moved 0.82 Å)"], "bonding": "shortest distance across 1.96 Å (N–W, the film's atom first); contacts within 1.17 times their covalent radii and 0.7 Å of both atoms' shortest: N–W 9.4 per nm² at 1.96–2.29 Å, V–C 3.5 per nm² at 2.02–2.17 Å, V–W 4.7 per nm² at 2.72–2.81 Å", "structure": {"cell_A": [[6.063, 0.0, 0.0], [0.0, 14.016, 0.0], [0.0, 0.0, 38.4]], "symbols": "W W C C W W W W C C W W W W C C W W W W C C W W W W C C W W W W C C W W W W C C W W W W C C W W W W C C W W W W C C W W W W C C W W W W C C W W W W C C W W W W C C W W V N V N V N V N V N V N V N V N V N V N V N V N V N V N V N V N V N V N V N V N V N V N V N V N V N V N V N V N V N V N V N V N V N V N V N V N V N V N V N V N V N V N V N V N V N V N V N V N V N V N V N V N V N V N V N V N V N V N V N V N", "substrate_atoms": 84, "positions_from_the_learned_potential_A": [[3.8, 2.78, 7.81], [0.66, 2.98, 7.89], [2.15, 1.5, 7.67], [0.71, 5.0, 7.89], [0.86, 14.01, 8.33], [3.63, 0.19, 8.44], [2.31, 4.92, 9.31], [5.31, 4.87, 9.45], [3.77, 3.43, 9.71], [5.33, 6.93, 9.69], [5.35, 2.01, 9.94], [2.25, 1.97, 9.99], [3.78, 6.79, 11.14], [0.76, 6.77, 11.18], [2.3, 5.33, 11.41], [0.74, 1.85, 11.47], [0.75, 3.95, 11.7], [3.79, 3.89, 11.74], [2.29, 1.73, 12.88], [5.32, 1.69, 12.93], [3.77, 0.27, 13.19], [5.33, 3.78, 13.19], [5.32, 5.86, 13.45], [2.29, 5.82, 13.5], [3.77, 3.65, 14.56], [0.76, 3.62, 14.66], [2.29, 2.19, 14.94], [0.74, 5.72, 14.92], [0.75, 0.79, 15.18], [3.78, 0.73, 15.26], [2.28, 5.6, 16.35], [5.31, 5.59, 16.4], [3.77, 4.13, 16.53], [5.33, 0.63, 16.71], [5.3, 2.71, 16.87], [2.3, 2.66, 16.98], [3.83, 0.6, 18.24], [0.72, 0.56, 18.23], [2.26, 5.96, 18.43], [0.73, 2.57, 18.38], [0.73, 4.55, 18.49], [3.8, 4.49, 18.54], [3.8, 9.78, 7.81], [0.66, 9.99, 7.89], [2.15, 8.51, 7.67], [0.71, 12.01, 7.89], [0.86, 7.0, 8.33], [3.63, 7.19, 8.44], [2.31, 11.93, 9.31], [5.31, 11.88, 9.45], [3.77, 10.43, 9.71], [5.33, 13.94, 9.69], [5.35, 9.02, 9.94], [2.25, 8.98, 9.99], [3.78, 13.8, 11.14], [0.76, 13.77, 11.18], [2.3, 12.34, 11.41], [0.74, 8.86, 11.47], [0.75, 10.95, 11.7], [3.79, 10.9, 11.74], [2.29, 8.74, 12.88], [5.32, 8.7, 12.93], [3.77, 7.28, 13.19], [5.33, 10.78, 13.19], [5.32, 12.87, 13.45], [2.29, 12.83, 13.5], [3.77, 10.67, 14.63], [0.75, 10.61, 14.69], [2.3, 9.2, 15.0], [0.75, 12.71, 14.94], [0.74, 7.81, 15.21], [3.79, 7.74, 15.27], [2.29, 12.61, 16.38], [5.32, 12.58, 16.41], [3.78, 11.14, 16.67], [5.32, 7.64, 16.79], [5.32, 9.72, 16.93], [2.36, 9.61, 17.07], [3.8, 7.34, 18.29], [0.74, 7.51, 18.32], [2.28, 13.2, 18.43], [0.75, 9.61, 18.36], [0.76, 11.64, 18.53], [3.82, 11.81, 18.69], [0.72, 4.01, 30.5], [5.27, 2.61, 30.73], [5.28, 5.41, 28.7], [0.73, 4.01, 28.6], [0.73, 4.01, 26.57], [5.27, 5.41, 26.57], [5.28, 5.58, 24.58], [0.7, 4.03, 24.54], [0.77, 3.84, 22.54], [5.32, 5.4, 22.51], [5.29, 5.69, 20.51], [0.76, 4.12, 20.49], [0.72, 1.21, 30.5], [5.27, 13.83, 30.73], [5.28, 2.61, 28.7], [0.73, 1.21, 28.6], [0.73, 1.21, 26.57], [5.27, 2.61, 26.57], [5.35, 2.6, 24.44], [0.73, 1.18, 24.53], [0.76, 1.36, 22.56], [5.27, 2.6, 22.35], [5.48, 2.55, 20.03], [0.77, 1.04, 20.39], [0.72, 12.42, 30.5], [5.27, 11.02, 30.73], [5.28, 13.82, 28.7], [0.73, 12.42, 28.6], [0.73, 12.42, 26.57], [5.27, 13.82, 26.57], [5.3, 13.69, 24.52], [0.85, 12.42, 24.59], [0.7, 12.38, 22.63], [5.36, 13.84, 22.44], [5.33, 13.61, 20.35], [0.79, 12.26, 20.54], [0.72, 9.62, 30.5], [5.27, 8.22, 30.73], [5.28, 11.02, 28.7], [0.73, 9.62, 28.6], [0.73, 9.62, 26.57], [5.27, 11.02, 26.57], [5.28, 11.22, 24.62], [0.61, 9.62, 24.66], [0.81, 9.71, 22.74], [5.25, 11.04, 22.65], [5.32, 10.93, 20.74], [0.71, 9.63, 20.81], [0.72, 6.82, 30.5], [5.27, 5.42, 30.73], [5.28, 8.21, 28.7], [0.73, 6.81, 28.6], [0.73, 6.82, 26.57], [5.27, 8.22, 26.57], [5.27, 8.02, 24.64], [0.83, 6.81, 24.55], [0.66, 6.84, 22.55], [5.27, 8.21, 22.58], [5.27, 8.33, 20.57], [0.77, 7.01, 20.46], [3.75, 4.01, 30.5], [2.24, 2.61, 30.73], [2.25, 5.41, 28.7], [3.77, 4.01, 28.6], [3.76, 4.01, 26.57], [2.24, 5.41, 26.57], [2.29, 5.24, 24.6], [3.82, 3.99, 24.5], [3.77, 4.11, 22.32], [2.21, 5.4, 22.54], [2.37, 5.55, 20.56], [3.83, 4.02, 20.44], [3.75, 1.21, 30.5], [2.24, 13.83, 30.73], [2.25, 2.61, 28.7], [3.77, 1.21, 28.6], [3.76, 1.21, 26.57], [2.24, 2.61, 26.57], [2.24, 2.62, 24.44], [3.83, 1.23, 24.47], [3.79, 1.1, 22.25], [2.32, 2.6, 22.33], [2.14, 2.52, 20.03], [3.83, 1.18, 20.22], [3.75, 12.42, 30.5], [2.24, 11.02, 30.73], [2.25, 13.82, 28.7], [3.77, 12.42, 28.6], [3.76, 12.42, 26.57], [2.24, 13.82, 26.57], [2.33, 13.99, 24.58], [3.67, 12.43, 24.61], [3.78, 12.61, 22.67], [2.21, 13.84, 22.49], [2.32, 13.81, 20.45], [3.76, 12.35, 20.67], [3.75, 9.62, 30.5], [2.24, 8.22, 30.73], [2.25, 11.02, 28.7], [3.77, 9.62, 28.6], [3.76, 9.62, 26.57], [2.24, 11.02, 26.57], [2.25, 10.82, 24.63], [3.86, 9.61, 24.58], [3.81, 9.58, 22.54], [2.32, 11.05, 22.65], [2.28, 10.83, 20.75], [3.83, 9.69, 20.44], [3.75, 6.82, 30.5], [2.24, 5.42, 30.73], [2.25, 8.21, 28.7], [3.77, 6.81, 28.6], [3.76, 6.82, 26.57], [2.24, 8.22, 26.57], [2.25, 8.37, 24.61], [3.67, 6.8, 24.52], [3.75, 6.72, 22.46], [2.26, 8.22, 22.58], [2.29, 8.45, 20.64], [3.76, 7.0, 20.42]], "relaxed_positions_A": [[3.8, 2.78, 7.81], [0.66, 2.98, 7.89], [2.15, 1.5, 7.67], [0.71, 5.0, 7.89], [0.86, 14.01, 8.33], [3.63, 0.19, 8.44], [2.31, 4.92, 9.31], [5.31, 4.87, 9.45], [3.77, 3.43, 9.71], [5.33, 6.93, 9.69], [5.35, 2.01, 9.94], [2.25, 1.97, 9.99], [3.78, 6.79, 11.14], [0.76, 6.77, 11.18], [2.3, 5.33, 11.41], [0.74, 1.85, 11.47], [0.75, 3.95, 11.7], [3.79, 3.89, 11.74], [2.29, 1.73, 12.88], [5.32, 1.69, 12.93], [3.77, 0.27, 13.19], [5.33, 3.78, 13.19], [5.32, 5.86, 13.45], [2.29, 5.82, 13.5], [3.74, 3.65, 14.55], [0.75, 3.61, 14.64], [2.28, 2.17, 14.94], [0.73, 5.7, 14.93], [0.73, 0.76, 15.17], [3.76, 0.69, 15.24], [2.28, 5.55, 16.36], [5.32, 5.54, 16.43], [3.76, 4.1, 16.52], [5.31, 0.57, 16.71], [5.28, 2.65, 16.82], [2.31, 2.59, 16.97], [3.84, 0.66, 18.29], [0.74, 0.5, 18.18], [2.28, 5.87, 18.43], [0.7, 2.51, 18.28], [0.71, 4.49, 18.47], [3.84, 4.42, 18.57], [3.8, 9.78, 7.81], [0.66, 9.99, 7.89], [2.15, 8.51, 7.67], [0.71, 12.01, 7.89], [0.86, 7.0, 8.33], [3.63, 7.19, 8.44], [2.31, 11.93, 9.31], [5.31, 11.88, 9.45], [3.77, 10.43, 9.71], [5.33, 13.94, 9.69], [5.35, 9.02, 9.94], [2.25, 8.98, 9.99], [3.78, 13.8, 11.14], [0.76, 13.77, 11.18], [2.3, 12.34, 11.41], [0.74, 8.86, 11.47], [0.75, 10.95, 11.7], [3.79, 10.9, 11.74], [2.29, 8.74, 12.88], [5.32, 8.7, 12.93], [3.77, 7.28, 13.19], [5.33, 10.78, 13.19], [5.32, 12.87, 13.45], [2.29, 12.83, 13.5], [3.75, 10.67, 14.63], [0.74, 10.59, 14.68], [2.3, 9.19, 15.01], [0.75, 12.68, 14.92], [0.72, 7.79, 15.22], [3.79, 7.71, 15.27], [2.27, 12.56, 16.38], [5.33, 12.54, 16.4], [3.79, 11.11, 16.68], [5.32, 7.59, 16.81], [5.35, 9.67, 16.91], [2.41, 9.57, 17.07], [3.82, 7.25, 18.32], [0.76, 7.47, 18.31], [2.32, 13.21, 18.41], [0.75, 9.57, 18.3], [0.76, 11.6, 18.57], [3.89, 11.88, 18.68], [0.82, 3.95, 30.53], [5.38, 2.56, 30.77], [5.38, 5.35, 28.73], [0.84, 3.95, 28.63], [0.83, 3.95, 26.61], [5.38, 5.35, 26.61], [5.43, 5.55, 24.61], [0.77, 3.94, 24.56], [0.78, 3.73, 22.54], [5.42, 5.36, 22.55], [5.43, 5.64, 20.54], [0.79, 4.03, 20.51], [0.82, 1.15, 30.53], [5.38, 13.77, 30.77], [5.38, 2.55, 28.73], [0.84, 1.15, 28.63], [0.83, 1.15, 26.61], [5.38, 2.55, 26.61], [5.16, 2.54, 24.63], [0.77, 1.17, 24.58], [0.78, 1.34, 22.6], [5.29, 2.54, 22.45], [5.61, 2.44, 19.93], [0.88, 1.01, 20.41], [0.82, 12.36, 30.53], [5.38, 10.97, 30.77], [5.38, 13.76, 28.73], [0.84, 12.36, 28.63], [0.83, 12.36, 26.61], [5.38, 13.76, 26.61], [5.43, 13.58, 24.61], [0.98, 12.36, 24.63], [0.77, 12.31, 22.67], [5.42, 13.78, 22.51], [5.47, 13.6, 20.42], [0.85, 12.21, 20.57], [0.82, 9.56, 30.53], [5.38, 8.16, 30.77], [5.38, 10.96, 28.73], [0.84, 9.56, 28.63], [0.83, 9.56, 26.61], [5.38, 10.96, 26.61], [5.42, 11.15, 24.66], [0.75, 9.55, 24.66], [0.83, 9.59, 22.71], [5.35, 10.98, 22.65], [5.39, 10.75, 20.72], [0.81, 9.55, 20.73], [0.82, 6.76, 30.53], [5.38, 5.36, 30.77], [5.38, 8.15, 28.73], [0.84, 6.76, 28.63], [0.83, 6.76, 26.61], [5.38, 8.16, 26.61], [5.41, 7.95, 24.65], [0.98, 6.76, 24.62], [0.81, 6.84, 22.66], [5.36, 8.12, 22.6], [5.38, 8.15, 20.61], [0.9, 6.92, 20.49], [3.86, 3.95, 30.53], [2.35, 2.56, 30.77], [2.35, 5.35, 28.73], [3.87, 3.95, 28.63], [3.86, 3.95, 26.61], [2.34, 5.35, 26.61], [2.41, 5.23, 24.59], [3.88, 3.97, 24.53], [3.84, 4.09, 22.34], [2.22, 5.32, 22.55], [2.4, 5.45, 20.56], [3.92, 3.95, 20.47], [3.86, 1.15, 30.53], [2.35, 13.77, 30.77], [2.35, 2.55, 28.73], [3.87, 1.15, 28.63], [3.86, 1.15, 26.61], [2.34, 2.55, 26.61], [2.31, 2.57, 24.53], [3.87, 1.13, 24.52], [3.83, 1.0, 22.24], [2.45, 2.54, 22.49], [2.21, 2.53, 20.53], [3.93, 1.14, 20.26], [3.86, 12.36, 30.53], [2.35, 10.97, 30.77], [2.35, 13.76, 28.73], [3.87, 12.36, 28.63], [3.86, 12.36, 26.61], [2.34, 13.76, 26.61], [2.43, 13.88, 24.59], [3.8, 12.37, 24.59], [3.81, 12.59, 22.59], [2.22, 13.8, 22.53], [2.41, 13.67, 20.52], [3.91, 12.25, 20.67], [3.86, 9.56, 30.53], [2.35, 8.16, 30.77], [2.35, 10.96, 28.73], [3.87, 9.56, 28.63], [3.86, 9.56, 26.61], [2.34, 10.96, 26.61], [2.42, 10.72, 24.66], [4.03, 9.55, 24.6], [3.97, 9.52, 22.57], [2.39, 10.97, 22.66], [2.4, 10.76, 20.76], [3.94, 9.55, 20.44], [3.86, 6.76, 30.53], [2.35, 5.36, 30.77], [2.35, 8.15, 28.73], [3.87, 6.76, 28.63], [3.86, 6.76, 26.61], [2.34, 8.16, 26.61], [2.42, 8.37, 24.67], [3.8, 6.75, 24.54], [3.78, 6.57, 22.5], [2.39, 8.16, 22.61], [2.38, 8.42, 20.68], [3.81, 6.89, 20.46]], "largest_force_eV_per_A": 0.051}, "run_times": ["structure search with the learned potential PET-MAD and D3 (204 atoms): 584 s on 16 vCPUs (AMD EPYC).", "r²SCAN+rVV10 relaxation of a slab in our DFT code, 9 runs (84 to 204 atoms): 144 to 3,681 s each on 16 vCPUs (AMD EPYC, Intel Xeon).", "r²SCAN+rVV10 single point of a slab in our DFT code, 7 runs (84 to 204 atoms): 55 to 425 s each on 16 vCPUs (AMD EPYC, Intel Xeon)."]}